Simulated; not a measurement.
{"material": "amorphous Nb₀.₉Mg₀.₁O₂.₀₁N₀.₂₂ on GaN", "family": "amorphous insulators on GaN and silicon carbide", "design": {"channel": "GaN", "host": "Nb", "guest": "Mg", "share": 0.1, "nitrogen": 0.1}, "what": "one periodic stack of amorphous Nb₀.₉Mg₀.₁O₂.₀₁N₀.₂₂ and GaN(0001), with two interfaces", "formula": "Ga120Mg3Nb30H18N128O75", "method": "Quenched from the melt with the learned potential PET-MAD, and partly relaxed in r²SCAN with the channel's inner planes held. The barriers use this stack's line-up, HSE06 edges for the channel, and dielectric-dependent PBE0 edges for the vibrating glass. The channel is two mirrored halves, whose backs are capped with hydrogen and face each other across a gap.", "check_against_measurements": {"summary": "Barriers for holes were compared with 18 photoemission values from three groups, mostly of simple oxides on GaN. A change of insulator within one group's values was 0.63 eV off, against 1.03 eV for predicting no change, but among the metal oxides alone it was hardly better than predicting no change. Barriers for electrons failed the same check (1.6 eV off, no better than no change), and oxynitrides, the interface's own dipole and the other properties are unchecked.", "properties": {"barrier for holes": {"bar": "missed, with an error in a change of 0.63 eV, where 0.5 was allowed and predicting no change gives 1.03", "least_change_taken_as_resolved": "0.65 eV"}}, "failed": {"barrier for electrons": "an error in a change of 1.63 eV, against a bar of 0.50 and 1.60 for predicting no change"}}, "known_limit": "Against 12 measured cases on GaN and SiC, ten of this method's conduction edges were within about 0.8 eV, as often high as low. MgO's was about 3 eV too low, and that of an oxide of Al and Ti 1.5 eV too high. So a change in the barrier for electrons between insulators was no better than predicting none.", "caveats": ["By our own rule, a cell is partly crystallised if its cations' strongest Bragg peak is over half a perfect crystal's. Glassy ones have 0.15 to 0.4 of it, and some lie between.", "The hybrid's gaps of these glasses can miss those of real films by about 2 eV either way. Silica's is 9.9 eV against a measured 8.9 (Afanas'ev and Stesmans, 2000), and MgO's barriers on GaN are 2.3 eV for holes and 0.1 for electrons, against a measured 1.2 and 2.8 (Supardan and colleagues, 2019)."], "quench_ps": 14.1, "partly_crystallised": false, "strongest_bragg_peak_of_the_cations": 0.494, "barriers_ev": {"electrons": 0.502, "holes": 0.727}, "r2scan_gap_at_one_k_point_ev": 2.345, "largest_force_left_ev_angstrom": 0.044, "structure_from_learned_potential": {"lattice_angstrom": [[9.567, 5.524, 0.0], [-9.567, 5.524, 0.0], [0.0, 0.0, 49.489]], "sites_fractional": [["Ga", 0.0067, 0.505, 0.5668], ["Ga", 0.1647, 0.8337, 0.5633], ["Ga", 0.0014, 0.004, 0.5671], ["Ga", 0.1731, 0.3363, 0.5645], ["Ga", 0.3391, 0.6686, 0.5676], ["Ga", 0.3348, 0.1655, 0.5677], ["Ga", 0.5016, 0.4985, 0.5656], ["Ga", 0.6662, 0.8332, 0.5671], ["Ga", 0.4964, 0.997, 0.5683], ["Ga", 0.677, 0.3377, 0.5684], ["Ga", 0.8352, 0.6687, 0.5664], ["Ga", 0.8373, 0.1718, 0.5686], ["N", 0.1725, 0.6691, 0.5535], ["N", 0.3353, 0.0012, 0.5531], ["N", 0.1708, 0.1668, 0.5535], ["N", 0.3386, 0.5026, 0.5532], ["N", 0.5018, 0.836, 0.5541], ["N", 0.5051, 0.331, 0.555], ["N", 0.6677, 0.6673, 0.5538], ["N", 0.832, 0.0025, 0.5549], ["N", 0.6671, 0.1659, 0.5563], ["N", 0.839, 0.5037, 0.5538], ["N", 0.9966, 0.8361, 0.5535], ["N", 0.003, 0.3356, 0.5538], ["Ga", 0.1676, 0.6662, 0.5143], ["Ga", 0.3346, 0.001, 0.5142], ["Ga", 0.1675, 0.1661, 0.5143], ["Ga", 0.3343, 0.5008, 0.514], ["Ga", 0.5, 0.8338, 0.5148], ["Ga", 0.5007, 0.3323, 0.515], ["Ga", 0.6668, 0.6671, 0.5144], ["Ga", 0.8329, 0.0005, 0.5151], ["Ga", 0.6666, 0.1663, 0.5155], ["Ga", 0.834, 0.5003, 0.5145], ["Ga", 0.9987, 0.8338, 0.5141], ["Ga", 0.9998, 0.3333, 0.5145], ["N", 0.0, 0.5, 0.5015], ["N", 0.1667, 0.8333, 0.5015], ["N", 0.0, 0.0, 0.5015], ["N", 0.1667, 0.3333, 0.5015], ["N", 0.3333, 0.6667, 0.5015], ["N", 0.3333, 0.1667, 0.5015], ["N", 0.5, 0.5, 0.5015], ["N", 0.6667, 0.8333, 0.5015], ["N", 0.5, 0.0, 0.5015], ["N", 0.6667, 0.3333, 0.5015], ["N", 0.8333, 0.6667, 0.5015], ["N", 0.8333, 0.1667, 0.5015], ["Ga", 0.0, 0.5, 0.462], ["Ga", 0.1667, 0.8333, 0.462], ["Ga", 0.0, 0.0, 0.462], ["Ga", 0.1667, 0.3333, 0.462], ["Ga", 0.3333, 0.6667, 0.462], ["Ga", 0.3333, 0.1667, 0.462], ["Ga", 0.5, 0.5, 0.462], ["Ga", 0.6667, 0.8333, 0.462], ["Ga", 0.5, 0.0, 0.462], ["Ga", 0.6667, 0.3333, 0.462], ["Ga", 0.8333, 0.6667, 0.462], ["Ga", 0.8333, 0.1667, 0.462], ["N", 0.1667, 0.6667, 0.4491], ["N", 0.3333, 1.0, 0.4491], ["N", 0.1667, 0.1667, 0.4491], ["N", 0.3333, 0.5, 0.4491], ["N", 0.5, 0.8333, 0.4491], ["N", 0.5, 0.3333, 0.4491], ["N", 0.6667, 0.6667, 0.4491], ["N", 0.8333, 1.0, 0.4491], ["N", 0.6667, 0.1667, 0.4491], ["N", 0.8333, 0.5, 0.4491], ["N", 0.0, 0.8333, 0.4491], ["N", 1.0, 0.3333, 0.4491], ["Ga", 0.1667, 0.6667, 0.4095], ["Ga", 0.3333, 1.0, 0.4095], ["Ga", 0.1667, 0.1667, 0.4095], ["Ga", 0.3333, 0.5, 0.4095], ["Ga", 0.5, 0.8333, 0.4095], ["Ga", 0.5, 0.3333, 0.4095], ["Ga", 0.6667, 0.6667, 0.4095], ["Ga", 0.8333, 1.0, 0.4095], ["Ga", 0.6667, 0.1667, 0.4095], ["Ga", 0.8333, 0.5, 0.4095], ["Ga", 0.0, 0.8333, 0.4095], ["Ga", 1.0, 0.3333, 0.4095], ["N", 0.0, 0.5, 0.3966], ["N", 0.1667, 0.8333, 0.3966], ["N", 0.0, 0.0, 0.3966], ["N", 0.1667, 0.3333, 0.3966], ["N", 0.3333, 0.6667, 0.3966], ["N", 0.3333, 0.1667, 0.3966], ["N", 0.5, 0.5, 0.3966], ["N", 0.6667, 0.8333, 0.3966], ["N", 0.5, 0.0, 0.3966], ["N", 0.6667, 0.3333, 0.3966], ["N", 0.8333, 0.6667, 0.3966], ["N", 0.8333, 0.1667, 0.3966], ["Ga", 0.0, 0.5, 0.357], ["Ga", 0.1667, 0.8333, 0.357], ["Ga", 0.0, 0.0, 0.357], ["Ga", 0.1667, 0.3333, 0.357], ["Ga", 0.3333, 0.6667, 0.357], ["Ga", 0.3333, 0.1667, 0.357], ["Ga", 0.5, 0.5, 0.357], ["Ga", 0.6667, 0.8333, 0.357], ["Ga", 0.5, 0.0, 0.357], ["Ga", 0.6667, 0.3333, 0.357], ["Ga", 0.8333, 0.6667, 0.357], ["Ga", 0.8333, 0.1667, 0.357], ["N", 0.1667, 0.6667, 0.3441], ["N", 0.3333, 1.0, 0.3441], ["N", 0.1667, 0.1667, 0.3441], ["N", 0.3333, 0.5, 0.3441], ["N", 0.5, 0.8333, 0.3441], ["N", 0.5, 0.3333, 0.3441], ["N", 0.6667, 0.6667, 0.3441], ["N", 0.8333, 1.0, 0.3441], ["N", 0.6667, 0.1667, 0.3441], ["N", 0.8333, 0.5, 0.3441], ["N", 0.0, 0.8333, 0.3441], ["N", 1.0, 0.3333, 0.3441], ["H", 0.3333, 1.0, 0.3235], ["H", 0.1667, 0.1667, 0.3235], ["H", 0.3333, 0.5, 0.3235], ["H", 0.5, 0.8333, 0.3235], ["H", 0.6667, 0.6667, 0.3235], ["H", 0.6667, 0.1667, 0.3235], ["H", 0.8333, 0.5, 0.3235], ["H", 0.0, 0.8333, 0.3235], ["H", 1.0, 0.3333, 0.3235], ["Ga", 0.9982, 0.4988, 0.0013], ["Ga", 0.1672, 0.8367, 0.0012], ["Ga", 0.0, 0.003, 0.0014], ["Ga", 0.165, 0.3323, 0.0008], ["Ga", 0.3315, 0.6658, 0.9998], ["Ga", 0.3317, 0.1685, 0.0024], ["Ga", 0.4976, 0.4995, 0.9997], ["Ga", 0.6657, 0.8316, 0.9991], ["Ga", 0.4976, 0.0021, 0.0003], ["Ga", 0.668, 0.3328, 0.0012], ["Ga", 0.8391, 0.6705, 0.0007], ["Ga", 0.8264, 0.1612, 0.9983], ["N", 0.166, 0.6675, 0.0128], ["N", 0.3332, 0.0017, 0.0143], ["N", 0.1652, 0.1683, 0.014], ["N", 0.3318, 0.5003, 0.0137], ["N", 0.4991, 0.8336, 0.0117], ["N", 0.5018, 0.3356, 0.0128], ["N", 0.6673, 0.6657, 0.0119], ["N", 0.83, 0.9986, 0.013], ["N", 0.6656, 0.165, 0.0135], ["N", 0.8329, 0.5011, 0.0134], ["N", 0.0021, 0.8384, 0.0142], ["N", 0.9945, 0.3282, 0.0122], ["Ga", 0.1671, 0.6669, 0.0524], ["Ga", 0.3336, 0.0001, 0.053], ["Ga", 0.1662, 0.1668, 0.053], ["Ga", 0.3333, 0.5001, 0.0526], ["Ga", 0.5002, 0.8335, 0.0519], ["Ga", 0.5007, 0.3342, 0.0525], ["Ga", 0.6668, 0.6667, 0.0519], ["Ga", 0.8326, 0.0001, 0.0522], ["Ga", 0.667, 0.1661, 0.0525], ["Ga", 0.8333, 0.5003, 0.0527], ["Ga", 0.0005, 0.8343, 0.053], ["Ga", 0.9987, 0.3317, 0.0521], ["N", 0.0, 0.5, 0.0654], ["N", 0.1667, 0.8333, 0.0654], ["N", 0.0, 0.0, 0.0654], ["N", 0.1667, 0.3333, 0.0654], ["N", 0.3333, 0.6667, 0.0654], ["N", 0.3333, 0.1667, 0.0654], ["N", 0.5, 0.5, 0.0654], ["N", 0.6667, 0.8333, 0.0654], ["N", 0.5, 0.0, 0.0654], ["N", 0.6667, 0.3333, 0.0654], ["N", 0.8333, 0.6667, 0.0654], ["N", 0.8333, 0.1667, 0.0654], ["Ga", 0.0, 0.5, 0.105], ["Ga", 0.1667, 0.8333, 0.105], ["Ga", 0.0, 0.0, 0.105], ["Ga", 0.1667, 0.3333, 0.105], ["Ga", 0.3333, 0.6667, 0.105], ["Ga", 0.3333, 0.1667, 0.105], ["Ga", 0.5, 0.5, 0.105], ["Ga", 0.6667, 0.8333, 0.105], ["Ga", 0.5, 0.0, 0.105], ["Ga", 0.6667, 0.3333, 0.105], ["Ga", 0.8333, 0.6667, 0.105], ["Ga", 0.8333, 0.1667, 0.105], ["N", 0.1667, 0.6667, 0.1179], ["N", 0.3333, 1.0, 0.1179], ["N", 0.1667, 0.1667, 0.1179], ["N", 0.3333, 0.5, 0.1179], ["N", 0.5, 0.8333, 0.1179], ["N", 0.5, 0.3333, 0.1179], ["N", 0.6667, 0.6667, 0.1179], ["N", 0.8333, 1.0, 0.1179], ["N", 0.6667, 0.1667, 0.1179], ["N", 0.8333, 0.5, 0.1179], ["N", 0.0, 0.8333, 0.1179], ["N", 1.0, 0.3333, 0.1179], ["Ga", 0.1667, 0.6667, 0.1574], ["Ga", 0.3333, 1.0, 0.1574], ["Ga", 0.1667, 0.1667, 0.1574], ["Ga", 0.3333, 0.5, 0.1574], ["Ga", 0.5, 0.8333, 0.1574], ["Ga", 0.5, 0.3333, 0.1574], ["Ga", 0.6667, 0.6667, 0.1574], ["Ga", 0.8333, 1.0, 0.1574], ["Ga", 0.6667, 0.1667, 0.1574], ["Ga", 0.8333, 0.5, 0.1574], ["Ga", 0.0, 0.8333, 0.1574], ["Ga", 1.0, 0.3333, 0.1574], ["N", 0.0, 0.5, 0.1704], ["N", 0.1667, 0.8333, 0.1704], ["N", 0.0, 0.0, 0.1704], ["N", 0.1667, 0.3333, 0.1704], ["N", 0.3333, 0.6667, 0.1704], ["N", 0.3333, 0.1667, 0.1704], ["N", 0.5, 0.5, 0.1704], ["N", 0.6667, 0.8333, 0.1704], ["N", 0.5, 0.0, 0.1704], ["N", 0.6667, 0.3333, 0.1704], ["N", 0.8333, 0.6667, 0.1704], ["N", 0.8333, 0.1667, 0.1704], ["Ga", 0.0, 0.5, 0.2099], ["Ga", 0.1667, 0.8333, 0.2099], ["Ga", 0.0, 0.0, 0.2099], ["Ga", 0.1667, 0.3333, 0.2099], ["Ga", 0.3333, 0.6667, 0.2099], ["Ga", 0.3333, 0.1667, 0.2099], ["Ga", 0.5, 0.5, 0.2099], ["Ga", 0.6667, 0.8333, 0.2099], ["Ga", 0.5, 0.0, 0.2099], ["Ga", 0.6667, 0.3333, 0.2099], ["Ga", 0.8333, 0.6667, 0.2099], ["Ga", 0.8333, 0.1667, 0.2099], ["N", 0.1667, 0.6667, 0.2229], ["N", 0.3333, 1.0, 0.2229], ["N", 0.1667, 0.1667, 0.2229], ["N", 0.3333, 0.5, 0.2229], ["N", 0.5, 0.8333, 0.2229], ["N", 0.5, 0.3333, 0.2229], ["N", 0.6667, 0.6667, 0.2229], ["N", 0.8333, 1.0, 0.2229], ["N", 0.6667, 0.1667, 0.2229], ["N", 0.8333, 0.5, 0.2229], ["N", 0.0, 0.8333, 0.2229], ["N", 1.0, 0.3333, 0.2229], ["H", 0.3333, 1.0, 0.2435], ["H", 0.1667, 0.1667, 0.2435], ["H", 0.3333, 0.5, 0.2435], ["H", 0.5, 0.8333, 0.2435], ["H", 0.6667, 0.6667, 0.2435], ["H", 0.6667, 0.1667, 0.2435], ["H", 0.8333, 0.5, 0.2435], ["H", 0.0, 0.8333, 0.2435], ["H", 1.0, 0.3333, 0.2435], ["Nb", 0.2036, 0.5935, 0.6307], ["O", 0.7266, 0.3757, 0.6057], ["O", 0.0589, 0.3906, 0.6411], ["O", 0.5194, 0.6497, 0.7605], ["Nb", 0.8352, 0.9666, 0.9416], ["O", 0.8153, 0.6555, 0.6042], ["O", 0.1281, 0.8153, 0.7743], ["Nb", 0.6147, 0.9403, 0.8858], ["Nb", 0.0334, 0.429, 0.7243], ["O", 0.0657, 0.1666, 0.6561], ["O", 0.6931, 0.3175, 0.9646], ["O", 0.0442, 0.9413, 0.7056], ["O", 0.3394, 0.8358, 0.6911], ["O", 0.7068, 0.4175, 0.6538], ["O", 0.2258, 0.7031, 0.8189], ["N", 0.8323, 0.3131, 0.9146], ["Nb", 0.1174, 0.0521, 0.675], ["O", 0.5022, 0.8142, 0.8063], ["O", 0.2916, 0.9798, 0.7313], ["O", 0.4848, 0.0293, 0.9636], ["O", 0.328, 0.6453, 0.9623], ["O", 0.7969, 0.2551, 0.6616], ["O", 0.3266, 0.1311, 0.6048], ["O", 0.5827, 0.1212, 0.7005], ["O", 0.8133, 0.6545, 0.693], ["O", 0.9382, 0.8028, 0.8664], ["Nb", 0.5466, 0.5947, 0.8851], ["O", 0.0619, 0.7346, 0.7159], ["Nb", 0.5243, 0.8484, 0.7679], ["O", 0.2372, 0.007, 0.6569], ["O", 0.567, 0.0051, 0.9153], ["O", 0.4568, 0.8281, 0.8628], ["O", 0.1793, 0.3438, 0.9635], ["Nb", 0.6709, 0.5175, 0.6234], ["Nb", 0.7152, 0.7612, 0.7394], ["O", 0.0014, 0.5468, 0.753], ["Nb", 0.8744, 0.6085, 0.724], ["O", 0.1854, 0.8678, 0.9644], ["Nb", 0.0309, 0.2101, 0.6211], ["O", 0.8938, 0.8479, 0.9227], ["O", 0.7888, 0.1235, 0.9607], ["Mg", 0.8826, 0.2103, 0.8837], ["N", 0.3467, 0.6512, 0.6055], ["Mg", 0.1391, 0.7149, 0.68], ["O", 0.4812, 0.8109, 0.7274], ["O", 0.9876, 0.3152, 0.8529], ["O", 0.9986, 0.4926, 0.9643], ["Mg", 0.3794, 0.6525, 0.6973], ["O", 0.78, 0.8855, 0.7099], ["O", 0.8244, 0.0466, 0.9085], ["Nb", 0.8835, 0.4031, 0.634], ["Nb", 0.7493, 0.7825, 0.676], ["Nb", 0.3824, 0.6917, 0.8345], ["N", 0.8935, 0.7741, 0.7479], ["Nb", 0.8861, 0.6439, 0.8807], ["O", 0.8703, 0.2163, 0.6063], ["Nb", 0.0252, 0.8063, 0.9379], ["O", 0.1936, 0.9654, 0.9194], ["O", 0.021, 0.2597, 0.7138], ["N", 0.1557, 0.408, 0.7537], ["N", 0.9959, 0.6533, 0.914], ["O", 0.5117, 0.0005, 0.7588], ["Nb", 0.1874, 0.2668, 0.7321], ["O", 0.1457, 0.8485, 0.6], ["Nb", 0.6751, 0.1936, 0.938], ["Nb", 0.095, 0.9123, 0.741], ["O", 0.1582, 0.56, 0.7018], ["Nb", 0.0588, 0.4893, 0.8404], ["O", 0.991, 0.0225, 0.964], ["O", 0.5069, 0.1938, 0.9237], ["O", 0.9173, 0.8938, 0.6603], ["O", 0.1516, 0.4749, 0.9186], ["O", 0.5471, 0.3473, 0.6989], ["Nb", 0.3491, 0.0583, 0.9426], ["O", 0.0111, 0.4875, 0.8036], ["N", 0.8405, 0.4117, 0.7126], ["O", 0.6839, 0.8375, 0.9614], ["O", 0.232, 0.1942, 0.6993], ["O", 0.9021, 0.7016, 0.9657], ["N", 0.3724, 0.3605, 0.7535], ["O", 0.9411, 0.5448, 0.8578], ["O", 0.617, 0.8414, 0.6604], ["O", 0.5143, 0.4779, 0.6032], ["O", 0.3324, 0.4535, 0.7091], ["Nb", 0.3171, 0.4923, 0.9446], ["O", 0.6854, 0.5425, 0.8858], ["Nb", 0.9946, 0.4794, 0.9277], ["O", 0.0285, 0.5229, 0.6039], ["O", 0.4003, 0.49, 0.9084], ["Nb", 0.1335, 0.6554, 0.7817], ["O", 0.9787, 0.5591, 0.6547], ["O", 0.4518, 0.971, 0.6056], ["O", 0.9963, 0.0476, 0.6029], ["O", 0.7146, 0.8988, 0.7633], ["O", 0.3048, 0.6833, 0.7678], ["Nb", 0.4383, 0.958, 0.7178], ["Nb", 0.3372, 0.5019, 0.7716], ["O", 0.4955, 0.6066, 0.8508], ["O", 0.7168, 0.0809, 0.8637], ["O", 0.5795, 0.6478, 0.7067], ["Nb", 0.4976, 0.4527, 0.7202], ["O", 0.6757, 0.5485, 0.7407], ["O", 0.1156, 0.0882, 0.7508], ["O", 0.3222, 0.5154, 0.8084], ["O", 0.468, 0.4976, 0.963], ["O", 0.316, 0.1676, 0.9651], ["O", 0.2305, 0.5639, 0.8586], ["N", 0.6292, 0.6243, 0.6494], ["O", 0.6382, 0.8053, 0.6039], ["Nb", 0.6988, 0.306, 0.6866], ["O", 0.2269, 0.7663, 0.6423], ["Nb", 0.2929, 0.9629, 0.6211], ["Nb", 0.5246, 0.7078, 0.633], ["O", 0.3477, 0.609, 0.6566], ["O", 0.6323, 0.7754, 0.8974], ["O", 0.1859, 0.332, 0.6018]]}, "structure_after_r2scan": {"lattice_angstrom": [[9.567, 5.524, 0.0], [-9.567, 5.524, 0.0], [0.0, 0.0, 49.489]], "sites_fractional": [["Ga", 0.0057, 0.5034, 0.5667], ["Ga", 0.1639, 0.8327, 0.5634], ["Ga", 0.0003, 0.003, 0.567], ["Ga", 0.1719, 0.3346, 0.5647], ["Ga", 0.3375, 0.6668, 0.5679], ["Ga", 0.334, 0.1638, 0.5677], ["Ga", 0.5008, 0.4965, 0.5656], ["Ga", 0.6646, 0.8317, 0.5671], ["Ga", 0.4949, 0.9953, 0.5684], ["Ga", 0.6757, 0.3368, 0.5682], ["Ga", 0.8339, 0.6673, 0.5665], ["Ga", 0.8362, 0.1704, 0.5685], ["N", 0.1714, 0.6681, 0.5535], ["N", 0.3343, 0.9996, 0.5531], ["N", 0.17, 0.1657, 0.5535], ["N", 0.3377, 0.501, 0.5533], ["N", 0.5003, 0.8343, 0.5541], ["N", 0.5041, 0.3293, 0.5547], ["N", 0.6666, 0.6659, 0.5538], ["N", 0.8308, 0.0012, 0.5548], ["N", 0.666, 0.1647, 0.5562], ["N", 0.8385, 0.5029, 0.5537], ["N", 0.9958, 0.8351, 0.5535], ["N", 0.0023, 0.3343, 0.5538], ["Ga", 0.1676, 0.6662, 0.5143], ["Ga", 0.3345, 0.0008, 0.5143], ["Ga", 0.1675, 0.1661, 0.5144], ["Ga", 0.3342, 0.5007, 0.5142], ["Ga", 0.4997, 0.8337, 0.5149], ["Ga", 0.5005, 0.3321, 0.515], ["Ga", 0.6667, 0.6669, 0.5145], ["Ga", 0.8326, 0.0004, 0.5151], ["Ga", 0.6663, 0.166, 0.5156], ["Ga", 0.834, 0.5004, 0.5145], ["Ga", 0.9986, 0.8337, 0.5142], ["Ga", 0.9998, 0.3333, 0.5145], ["N", 0.0, 0.5, 0.5015], ["N", 0.1667, 0.8333, 0.5015], ["N", 0.0, 0.0, 0.5015], ["N", 0.1667, 0.3333, 0.5015], ["N", 0.3333, 0.6667, 0.5015], ["N", 0.3333, 0.1667, 0.5015], ["N", 0.5, 0.5, 0.5015], ["N", 0.6667, 0.8333, 0.5015], ["N", 0.5, 0.0, 0.5015], ["N", 0.6667, 0.3333, 0.5015], ["N", 0.8333, 0.6667, 0.5015], ["N", 0.8333, 0.1667, 0.5015], ["Ga", 0.0, 0.5, 0.462], ["Ga", 0.1667, 0.8333, 0.462], ["Ga", 0.0, 0.0, 0.462], ["Ga", 0.1667, 0.3333, 0.462], ["Ga", 0.3333, 0.6667, 0.462], ["Ga", 0.3333, 0.1667, 0.462], ["Ga", 0.5, 0.5, 0.462], ["Ga", 0.6667, 0.8333, 0.462], ["Ga", 0.5, 0.0, 0.462], ["Ga", 0.6667, 0.3333, 0.462], ["Ga", 0.8333, 0.6667, 0.462], ["Ga", 0.8333, 0.1667, 0.462], ["N", 0.1667, 0.6667, 0.4491], ["N", 0.3333, 1.0, 0.4491], ["N", 0.1667, 0.1667, 0.4491], ["N", 0.3333, 0.5, 0.4491], ["N", 0.5, 0.8333, 0.4491], ["N", 0.5, 0.3333, 0.4491], ["N", 0.6667, 0.6667, 0.4491], ["N", 0.8333, 1.0, 0.4491], ["N", 0.6667, 0.1667, 0.4491], ["N", 0.8333, 0.5, 0.4491], ["N", 0.0, 0.8333, 0.4491], ["N", 1.0, 0.3333, 0.4491], ["Ga", 0.1667, 0.6667, 0.4095], ["Ga", 0.3333, 1.0, 0.4095], ["Ga", 0.1667, 0.1667, 0.4095], ["Ga", 0.3333, 0.5, 0.4095], ["Ga", 0.5, 0.8333, 0.4095], ["Ga", 0.5, 0.3333, 0.4095], ["Ga", 0.6667, 0.6667, 0.4095], ["Ga", 0.8333, 1.0, 0.4095], ["Ga", 0.6667, 0.1667, 0.4095], ["Ga", 0.8333, 0.5, 0.4095], ["Ga", 0.0, 0.8333, 0.4095], ["Ga", 1.0, 0.3333, 0.4095], ["N", 0.0, 0.5, 0.3966], ["N", 0.1667, 0.8333, 0.3966], ["N", 0.0, 0.0, 0.3966], ["N", 0.1667, 0.3333, 0.3966], ["N", 0.3333, 0.6667, 0.3966], ["N", 0.3333, 0.1667, 0.3966], ["N", 0.5, 0.5, 0.3966], ["N", 0.6667, 0.8333, 0.3966], ["N", 0.5, 0.0, 0.3966], ["N", 0.6667, 0.3333, 0.3966], ["N", 0.8333, 0.6667, 0.3966], ["N", 0.8333, 0.1667, 0.3966], ["Ga", 0.0, 0.5, 0.357], ["Ga", 0.1667, 0.8333, 0.357], ["Ga", 0.0, 0.0, 0.357], ["Ga", 0.1667, 0.3333, 0.357], ["Ga", 0.3333, 0.6667, 0.357], ["Ga", 0.3333, 0.1667, 0.357], ["Ga", 0.5, 0.5, 0.357], ["Ga", 0.6667, 0.8333, 0.357], ["Ga", 0.5, 0.0, 0.357], ["Ga", 0.6667, 0.3333, 0.357], ["Ga", 0.8333, 0.6667, 0.357], ["Ga", 0.8333, 0.1667, 0.357], ["N", 0.1667, 0.6667, 0.3441], ["N", 0.3333, 1.0, 0.3441], ["N", 0.1667, 0.1667, 0.3441], ["N", 0.3333, 0.5, 0.3441], ["N", 0.5, 0.8333, 0.3441], ["N", 0.5, 0.3333, 0.3441], ["N", 0.6667, 0.6667, 0.3441], ["N", 0.8333, 1.0, 0.3441], ["N", 0.6667, 0.1667, 0.3441], ["N", 0.8333, 0.5, 0.3441], ["N", 0.0, 0.8333, 0.3441], ["N", 1.0, 0.3333, 0.3441], ["H", 0.3333, 1.0, 0.3235], ["H", 0.1667, 0.1667, 0.3235], ["H", 0.3333, 0.5, 0.3235], ["H", 0.5, 0.8333, 0.3235], ["H", 0.6667, 0.6667, 0.3235], ["H", 0.6667, 0.1667, 0.3235], ["H", 0.8333, 0.5, 0.3235], ["H", 0.0, 0.8333, 0.3235], ["H", 1.0, 0.3333, 0.3235], ["Ga", 0.9978, 0.4985, 0.001], ["Ga", 0.1663, 0.8363, 0.0008], ["Ga", 0.9992, 0.0035, 0.0011], ["Ga", 0.1647, 0.3325, 0.0006], ["Ga", 0.3312, 0.6657, 0.9995], ["Ga", 0.331, 0.168, 0.002], ["Ga", 0.4973, 0.4996, 0.9995], ["Ga", 0.6653, 0.8314, 0.9991], ["Ga", 0.4966, 0.0014, 0.0002], ["Ga", 0.6674, 0.3325, 0.0006], ["Ga", 0.8387, 0.6704, 0.0002], ["Ga", 0.8255, 0.1606, 0.9982], ["N", 0.1656, 0.6674, 0.0126], ["N", 0.3323, 0.0015, 0.0141], ["N", 0.1651, 0.1684, 0.0138], ["N", 0.3315, 0.5005, 0.0136], ["N", 0.4988, 0.8334, 0.0117], ["N", 0.5012, 0.3351, 0.0125], ["N", 0.6672, 0.6657, 0.0118], ["N", 0.8293, 0.9986, 0.013], ["N", 0.665, 0.1649, 0.0133], ["N", 0.8324, 0.5008, 0.0132], ["N", 0.0016, 0.8387, 0.0138], ["N", 0.9941, 0.3279, 0.0121], ["Ga", 0.167, 0.667, 0.0523], ["Ga", 0.3334, 0.0001, 0.0529], ["Ga", 0.1662, 0.1669, 0.0529], ["Ga", 0.3331, 0.5002, 0.0525], ["Ga", 0.5, 0.8334, 0.0518], ["Ga", 0.5006, 0.3341, 0.0523], ["Ga", 0.6668, 0.6666, 0.0519], ["Ga", 0.8325, 0.0001, 0.0522], ["Ga", 0.6669, 0.1662, 0.0524], ["Ga", 0.8331, 0.5003, 0.0525], ["Ga", 0.0004, 0.8344, 0.0528], ["Ga", 0.9987, 0.3317, 0.052], ["N", 0.0, 0.5, 0.0654], ["N", 0.1667, 0.8333, 0.0654], ["N", 0.0, 0.0, 0.0654], ["N", 0.1667, 0.3333, 0.0654], ["N", 0.3333, 0.6667, 0.0654], ["N", 0.3333, 0.1667, 0.0654], ["N", 0.5, 0.5, 0.0654], ["N", 0.6667, 0.8333, 0.0654], ["N", 0.5, 0.0, 0.0654], ["N", 0.6667, 0.3333, 0.0654], ["N", 0.8333, 0.6667, 0.0654], ["N", 0.8333, 0.1667, 0.0654], ["Ga", 0.0, 0.5, 0.105], ["Ga", 0.1667, 0.8333, 0.105], ["Ga", 0.0, 0.0, 0.105], ["Ga", 0.1667, 0.3333, 0.105], ["Ga", 0.3333, 0.6667, 0.105], ["Ga", 0.3333, 0.1667, 0.105], ["Ga", 0.5, 0.5, 0.105], ["Ga", 0.6667, 0.8333, 0.105], ["Ga", 0.5, 0.0, 0.105], ["Ga", 0.6667, 0.3333, 0.105], ["Ga", 0.8333, 0.6667, 0.105], ["Ga", 0.8333, 0.1667, 0.105], ["N", 0.1667, 0.6667, 0.1179], ["N", 0.3333, 1.0, 0.1179], ["N", 0.1667, 0.1667, 0.1179], ["N", 0.3333, 0.5, 0.1179], ["N", 0.5, 0.8333, 0.1179], ["N", 0.5, 0.3333, 0.1179], ["N", 0.6667, 0.6667, 0.1179], ["N", 0.8333, 1.0, 0.1179], ["N", 0.6667, 0.1667, 0.1179], ["N", 0.8333, 0.5, 0.1179], ["N", 0.0, 0.8333, 0.1179], ["N", 1.0, 0.3333, 0.1179], ["Ga", 0.1667, 0.6667, 0.1574], ["Ga", 0.3333, 1.0, 0.1574], ["Ga", 0.1667, 0.1667, 0.1574], ["Ga", 0.3333, 0.5, 0.1574], ["Ga", 0.5, 0.8333, 0.1574], ["Ga", 0.5, 0.3333, 0.1574], ["Ga", 0.6667, 0.6667, 0.1574], ["Ga", 0.8333, 1.0, 0.1574], ["Ga", 0.6667, 0.1667, 0.1574], ["Ga", 0.8333, 0.5, 0.1574], ["Ga", 0.0, 0.8333, 0.1574], ["Ga", 1.0, 0.3333, 0.1574], ["N", 0.0, 0.5, 0.1704], ["N", 0.1667, 0.8333, 0.1704], ["N", 0.0, 0.0, 0.1704], ["N", 0.1667, 0.3333, 0.1704], ["N", 0.3333, 0.6667, 0.1704], ["N", 0.3333, 0.1667, 0.1704], ["N", 0.5, 0.5, 0.1704], ["N", 0.6667, 0.8333, 0.1704], ["N", 0.5, 0.0, 0.1704], ["N", 0.6667, 0.3333, 0.1704], ["N", 0.8333, 0.6667, 0.1704], ["N", 0.8333, 0.1667, 0.1704], ["Ga", 0.0, 0.5, 0.2099], ["Ga", 0.1667, 0.8333, 0.2099], ["Ga", 0.0, 0.0, 0.2099], ["Ga", 0.1667, 0.3333, 0.2099], ["Ga", 0.3333, 0.6667, 0.2099], ["Ga", 0.3333, 0.1667, 0.2099], ["Ga", 0.5, 0.5, 0.2099], ["Ga", 0.6667, 0.8333, 0.2099], ["Ga", 0.5, 0.0, 0.2099], ["Ga", 0.6667, 0.3333, 0.2099], ["Ga", 0.8333, 0.6667, 0.2099], ["Ga", 0.8333, 0.1667, 0.2099], ["N", 0.1667, 0.6667, 0.2229], ["N", 0.3333, 1.0, 0.2229], ["N", 0.1667, 0.1667, 0.2229], ["N", 0.3333, 0.5, 0.2229], ["N", 0.5, 0.8333, 0.2229], ["N", 0.5, 0.3333, 0.2229], ["N", 0.6667, 0.6667, 0.2229], ["N", 0.8333, 1.0, 0.2229], ["N", 0.6667, 0.1667, 0.2229], ["N", 0.8333, 0.5, 0.2229], ["N", 0.0, 0.8333, 0.2229], ["N", 1.0, 0.3333, 0.2229], ["H", 0.3333, 1.0, 0.2435], ["H", 0.1667, 0.1667, 0.2435], ["H", 0.3333, 0.5, 0.2435], ["H", 0.5, 0.8333, 0.2435], ["H", 0.6667, 0.6667, 0.2435], ["H", 0.6667, 0.1667, 0.2435], ["H", 0.8333, 0.5, 0.2435], ["H", 0.0, 0.8333, 0.2435], ["H", 1.0, 0.3333, 0.2435], ["Nb", 0.1993, 0.5891, 0.6312], ["O", 0.7248, 0.3729, 0.6051], ["O", 0.0527, 0.385, 0.6413], ["O", 0.5089, 0.6358, 0.7595], ["Nb", 0.8312, 0.9651, 0.9416], ["O", 0.8118, 0.6518, 0.604], ["O", 0.1149, 0.7954, 0.7745], ["Nb", 0.603, 0.9293, 0.8861], ["Nb", 0.0226, 0.4145, 0.7232], ["O", 0.0664, 0.1643, 0.6561], ["O", 0.6885, 0.3134, 0.9641], ["O", 0.0406, 0.9346, 0.7056], ["O", 0.3298, 0.8259, 0.6921], ["O", 0.7052, 0.4168, 0.6533], ["O", 0.2111, 0.6766, 0.8183], ["N", 0.8288, 0.3103, 0.9143], ["Nb", 0.1123, 0.0458, 0.6751], ["O", 0.4856, 0.7937, 0.8064], ["O", 0.283, 0.9688, 0.7323], ["O", 0.4806, 0.0234, 0.9636], ["O", 0.3281, 0.6459, 0.962], ["O", 0.7856, 0.2471, 0.66], ["O", 0.3233, 0.1254, 0.6045], ["O", 0.5717, 0.1114, 0.7004], ["O", 0.8089, 0.6485, 0.6923], ["O", 0.9363, 0.7938, 0.8661], ["Nb", 0.5447, 0.5868, 0.885], ["O", 0.0526, 0.7265, 0.7166], ["Nb", 0.5119, 0.833, 0.7683], ["O", 0.2334, 0.0036, 0.6569], ["O", 0.5586, 0.9978, 0.9154], ["O", 0.4458, 0.8076, 0.8633], ["O", 0.1776, 0.3423, 0.9633], ["Nb", 0.6675, 0.5151, 0.6235], ["Nb", 0.7042, 0.7493, 0.7392], ["O", 0.9902, 0.5319, 0.7515], ["Nb", 0.8605, 0.5944, 0.7232], ["O", 0.1818, 0.8638, 0.9639], ["Nb", 0.0275, 0.2062, 0.6213], ["O", 0.8934, 0.8505, 0.9225], ["O", 0.7857, 0.1207, 0.9607], ["Mg", 0.8693, 0.2017, 0.8831], ["N", 0.3412, 0.6479, 0.6055], ["Mg", 0.1302, 0.7086, 0.6804], ["O", 0.473, 0.801, 0.7276], ["O", 0.9722, 0.2986, 0.8514], ["O", 0.9952, 0.4895, 0.9641], ["Mg", 0.3685, 0.6462, 0.6977], ["O", 0.7733, 0.8784, 0.7105], ["O", 0.8146, 0.0406, 0.9085], ["Nb", 0.8783, 0.3996, 0.6335], ["Nb", 0.7429, 0.7802, 0.6762], ["Nb", 0.3718, 0.6701, 0.8351], ["N", 0.8814, 0.7599, 0.7479], ["Nb", 0.8841, 0.6346, 0.8803], ["O", 0.8672, 0.2121, 0.6061], ["Nb", 0.0219, 0.8044, 0.9373], ["O", 0.1908, 0.9619, 0.9192], ["O", 0.0112, 0.245, 0.713], ["N", 0.1451, 0.3965, 0.7531], ["N", 0.9934, 0.6495, 0.9137], ["O", 0.502, 0.9872, 0.7594], ["Nb", 0.175, 0.2498, 0.7321], ["O", 0.1438, 0.8438, 0.6001], ["Nb", 0.6716, 0.1893, 0.9376], ["Nb", 0.0833, 0.8949, 0.7413], ["O", 0.1444, 0.5481, 0.7008], ["Nb", 0.0466, 0.4726, 0.8387], ["O", 0.988, 0.0244, 0.9639], ["O", 0.5032, 0.188, 0.9234], ["O", 0.912, 0.8929, 0.6607], ["O", 0.1508, 0.4753, 0.9187], ["O", 0.5373, 0.3404, 0.6962], ["Nb", 0.3462, 0.0527, 0.9425], ["O", 0.9936, 0.467, 0.8022], ["N", 0.8318, 0.4011, 0.7108], ["O", 0.6815, 0.8344, 0.9614], ["O", 0.2307, 0.1896, 0.6996], ["O", 0.897, 0.6997, 0.9649], ["N", 0.3606, 0.3459, 0.7519], ["O", 0.9371, 0.5357, 0.8568], ["O", 0.6171, 0.8445, 0.6605], ["O", 0.5119, 0.4697, 0.6027], ["O", 0.3249, 0.4492, 0.7081], ["Nb", 0.3164, 0.4917, 0.9447], ["O", 0.6834, 0.5355, 0.8855], ["Nb", 0.9927, 0.4769, 0.9276], ["O", 0.0278, 0.52, 0.6036], ["O", 0.3991, 0.4888, 0.9087], ["Nb", 0.1203, 0.6352, 0.7809], ["O", 0.977, 0.5566, 0.6538], ["O", 0.449, 0.9671, 0.6055], ["O", 0.9939, 0.0452, 0.6028], ["O", 0.702, 0.883, 0.764], ["O", 0.2944, 0.6681, 0.7671], ["Nb", 0.4305, 0.9496, 0.7187], ["Nb", 0.3264, 0.487, 0.7708], ["O", 0.4908, 0.5915, 0.8503], ["O", 0.7014, 0.0682, 0.8636], ["O", 0.573, 0.6408, 0.7058], ["Nb", 0.4844, 0.4411, 0.7185], ["O", 0.6649, 0.5357, 0.7389], ["O", 0.1023, 0.0732, 0.7505], ["O", 0.3129, 0.4963, 0.8076], ["O", 0.4673, 0.4964, 0.9629], ["O", 0.3146, 0.1639, 0.9648], ["O", 0.2189, 0.5395, 0.8576], ["N", 0.6253, 0.6257, 0.6487], ["O", 0.6344, 0.8045, 0.6037], ["Nb", 0.687, 0.2946, 0.6856], ["O", 0.2247, 0.7637, 0.6426], ["Nb", 0.29, 0.9584, 0.6212], ["Nb", 0.5216, 0.7105, 0.6332], ["O", 0.3454, 0.6087, 0.6568], ["O", 0.6312, 0.7693, 0.8963], ["O", 0.1821, 0.3287, 0.6019]]}, "definitions": "The barrier for holes is the channel's valence edge less the insulator's, and that for electrons is the insulator's conduction edge less the channel's. By our own rule, the glass's valence edge passes over one filled level for every 20 anions, which in oxides usually puts it 0.2 to 0.7 eV under the highest, and with nitrogen can put it further. Its conduction edge passes over up to as many empty levels that are spread over fewer than ten atoms.", "run_times": ["r²SCAN and HSE06 on the channel's crystal (4 atoms): 11 s on 16 vCPUs (Intel Xeon).", "melt, quench and vibrations of the glass with PET-MAD, 6 runs (97 atoms): 2,249 to 3,621 s each on 4 vCPUs (AMD EPYC).", "r²SCAN relaxation of the glass in the DFT code, 6 runs (97 atoms): 188 to 632 s each on 16 vCPUs (Intel Xeon).", "levels of the glass in the DFT code, once with HSE06 and twice with dielectric-dependent PBE0, 6 runs (97 atoms): 363 to 1,350 s each on 16 vCPUs (Intel Xeon).", "melt and quench of the insulator on the channel with PET-MAD, 10 runs (284 atoms): 697 to 2,693 s each on 16 vCPUs (AMD EPYC, Intel Xeon).", "r²SCAN relaxation of the stack in the DFT code, 10 runs (374 atoms): 374 to 1,761 s each on 16 vCPUs (Intel Xeon)."]}